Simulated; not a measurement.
{"formula": "NiB", "space_group": "Pnma", "property": "shifts of the vibrations at Γ with pressure", "method": {"name": "harmonic modes at Γ, from force constants by perturbation theory in r²SCAN, in cells with 2% less and more volume, with the shape and atoms relaxed", "program": "The DFT code, with our own scripts for the modes and their slopes", "known_error": "In our only test on a metal, Sb, the slope was nearly twice the measured one, while in 14 insulators without moments, half of 62 measured slopes, all under 10 cm⁻¹ per GPa, were met within 0.4."}, "notes": ["A Grüneisen parameter is −d ln ν/d ln V, and a slope is that times the frequency over the bulk modulus, both at zero pressure and 0 K.", "In our tests on 20 non-magnetic metals in r²SCAN, 1.5 times the k-points along each axis changed the highest line's Grüneisen parameter by 3% or less in 18, and by 10 and 14% in the other two.", "In our tests, two codes' Grüneisen parameters differed by up to 0.15 for lines above 170 cm⁻¹, and mostly by up to 0.4 for those from 90 to 150, and none under 90 was compared.", "The k-points can move a metal's low modes far: in our tests a denser mesh raised one by half in one metal, and made a large imaginary one real in another."], "caution": "Some of these results are doubtful; see the notes after them.", "values": {"highest_mode_slope_cm-1_per_GPa": 3.1, "highest_mode_gruneisen_parameter": 1.08, "least_gruneisen_parameter_of_modes_from_50_cm-1": 1.08, "modes": [{"frequency_cm-1": 175, "symmetry": "Ag", "allowed_in": "Raman", "gruneisen_parameter": 2.54, "slope_cm-1_per_GPa": 1.6, "kinetic_energy_and_motion": "Ni 98%"}, {"frequency_cm-1": 180, "symmetry": "B3g", "allowed_in": "Raman", "gruneisen_parameter": 2.53, "slope_cm-1_per_GPa": 1.7, "kinetic_energy_and_motion": "Ni 100%"}, {"frequency_cm-1": 190, "symmetry": "B1u", "allowed_in": "infrared", "gruneisen_parameter": 1.89, "slope_cm-1_per_GPa": 1.3, "kinetic_energy_and_motion": "Ni 95%"}, {"frequency_cm-1": 204, "symmetry": "Au", "allowed_in": "neither Raman nor infrared", "gruneisen_parameter": 2.19, "slope_cm-1_per_GPa": 1.6, "kinetic_energy_and_motion": "Ni 100%"}, {"frequency_cm-1": 225, "symmetry": "B1g", "allowed_in": "Raman", "gruneisen_parameter": 1.97, "slope_cm-1_per_GPa": 1.6, "kinetic_energy_and_motion": "Ni 99%"}, {"frequency_cm-1": 235, "symmetry": "B2g", "allowed_in": "Raman", "gruneisen_parameter": 2.79, "slope_cm-1_per_GPa": 2.4, "kinetic_energy_and_motion": "Ni 98%"}, {"frequency_cm-1": 235, "symmetry": "Ag", "allowed_in": "Raman", "gruneisen_parameter": 2.42, "slope_cm-1_per_GPa": 2.1, "kinetic_energy_and_motion": "Ni 100%"}, {"frequency_cm-1": 241, "symmetry": "B3u", "allowed_in": "infrared", "gruneisen_parameter": 1.35, "slope_cm-1_per_GPa": 1.2, "kinetic_energy_and_motion": "Ni 89%"}, {"frequency_cm-1": 264, "symmetry": "B2g", "allowed_in": "Raman", "gruneisen_parameter": 1.96, "slope_cm-1_per_GPa": 1.9, "kinetic_energy_and_motion": "Ni 99%"}, {"frequency_cm-1": 418, "symmetry": "B2u", "allowed_in": "infrared", "gruneisen_parameter": 2.12, "slope_cm-1_per_GPa": 3.2, "kinetic_energy_and_motion": "B 84%, Ni 16%"}, {"frequency_cm-1": 420, "symmetry": "Au", "allowed_in": "neither Raman nor infrared", "gruneisen_parameter": 1.95, "slope_cm-1_per_GPa": 3.0, "kinetic_energy_and_motion": "B 100%"}, {"frequency_cm-1": 465, "symmetry": "B3u", "allowed_in": "infrared", "gruneisen_parameter": 2.06, "slope_cm-1_per_GPa": 3.5, "kinetic_energy_and_motion": "B 90%"}, {"frequency_cm-1": 474, "symmetry": "B1u", "allowed_in": "infrared", "gruneisen_parameter": 2.06, "slope_cm-1_per_GPa": 3.6, "kinetic_energy_and_motion": "B 81%, Ni 19%"}, {"frequency_cm-1": 498, "symmetry": "B3u", "allowed_in": "infrared", "gruneisen_parameter": 2.03, "slope_cm-1_per_GPa": 3.7, "kinetic_energy_and_motion": "B 83%, Ni 17%"}, {"frequency_cm-1": 502, "symmetry": "Ag", "allowed_in": "Raman", "gruneisen_parameter": 1.52, "slope_cm-1_per_GPa": 2.8, "kinetic_energy_and_motion": "B 99%"}, {"frequency_cm-1": 546, "symmetry": "B2g", "allowed_in": "Raman", "gruneisen_parameter": 1.41, "slope_cm-1_per_GPa": 2.8, "kinetic_energy_and_motion": "B 100%"}, {"frequency_cm-1": 569, "symmetry": "B1u", "allowed_in": "infrared", "gruneisen_parameter": 1.62, "slope_cm-1_per_GPa": 3.4, "kinetic_energy_and_motion": "B 98%"}, {"frequency_cm-1": 620, "symmetry": "Ag", "allowed_in": "Raman", "gruneisen_parameter": 1.66, "slope_cm-1_per_GPa": 3.8, "kinetic_energy_and_motion": "B 100%; stretches B–B"}, {"frequency_cm-1": 621, "symmetry": "B2g", "allowed_in": "Raman", "gruneisen_parameter": 1.74, "slope_cm-1_per_GPa": 4.0, "kinetic_energy_and_motion": "B 98%; stretches B–B"}, {"frequency_cm-1": 790, "symmetry": "B1g", "allowed_in": "Raman", "gruneisen_parameter": 1.12, "slope_cm-1_per_GPa": 3.2, "kinetic_energy_and_motion": "B 99%; stretches B–B"}, {"frequency_cm-1": 792, "symmetry": "B3g", "allowed_in": "Raman", "gruneisen_parameter": 1.08, "slope_cm-1_per_GPa": 3.1, "kinetic_energy_and_motion": "B 100%; stretches B–B"}], "bulk_modulus_GPa": 273, "percent_change_of_axes_for_1_percent_of_volume": {"a": 0.39, "b": 0.32, "c": 0.29}}, "structure": {"cell": {"a": 5.458, "b": 2.955, "c": 3.93}, "sites": [["Ni", "4c", 0.1793, 0.25, 0.1171], ["B", "4c", 0.0342, 0.25, 0.6165]], "relaxed_in": "r²SCAN", "starting_structure": "a calculated one from the Alexandria database"}, "ground_state": {"method": "r²SCAN", "program": "dft", "energy_above_hull_meV_per_atom": 10, "magnetic_order": "none"}, "notes_on_the_results": {"notes": ["If it's really a metal, free electrons largely hide the infrared lines.", "A separate calculation of its harmonic spectrum, by frozen waves, found no imaginary mode at its own wavevectors.", "The remaining notes are on the crystal's structure and ground state.", "Another structure of this formula, a measured one (COD 9008947) in space group Cmcm, lies 8 meV per atom below the crystal."]}, "run_times": {"this_property": ["r²SCAN relaxation in a fixed cell, 6 runs (8 atoms, 1,296 k-points): from 6 s (3 steps) to 15 s (4 steps) on 16 vCPUs, summing to 54 s.", "r²SCAN DFPT Γ-point phonons with their ground state, 3 runs (8 atoms, 1,296 k-points): 5.5 to 9.1 min each on 16 vCPUs (Intel Xeon), summing to 23 min.", "Together these used 6.2 vCPU-hours."]}}